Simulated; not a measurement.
{"formula": "PtGaO4", "space_group": "I4_1md", "property": "optical response and colour of a metal", "method": {"name": "r²SCAN", "program": "dft", "known_error": "In our tests on 21 metals, its reflectance near 633 nm missed the measured one by 4 percentage points in the median, but by 19 to 28 in copper, TiN and AuAl₂, and in an earlier test by 38 in VN."}, "notes": ["The spectrum is that of independent particles, without local fields or spin–orbit coupling. The free electrons' damping isn't calculated, but taken as 0.1 eV. The transitions between bands are smeared by 0.1 eV, and their lifetimes, which would smooth peaks and dips, are left out.", "A reflectance is a flat surface's at normal incidence, and the colour is that of its mirror reflection in daylight. They and ε are means over polarisations. The film is free-standing and has that mean ε, and the sunlight is AM1.5G. The sphere is far smaller than the wavelength, and a value for a range is a mean over photon energy. The dip is the lowest clear local minimum from 390 to 750 nm, and its place is only rough.", "These are the figures of the magnetic order that is given, and can change much with that order. The plasma energy and colour can be far off if the moments are false.", "The remaining notes are on the crystal's structure and ground state.", "Without a U, r²SCAN can turn an insulating oxide or halide with moments into a metal.", "r²SCAN can give a metal moments that are too large, or that the real one lacks, and can choose the wrong order."], "caution": "Some of these results are doubtful; see the notes after them.", "structure": {"cell": {"a": 6.37, "c": 6.157}, "sites": [["Pt", "4a", 0, 0, 0], ["Ga", "4a", 0, 0, 0.4854], ["O", "8b", 0, 0.3043, 0.4951], ["O", "8b", 0, 0.3068, 0.9935]], "relaxed_in": "r²SCAN", "starting_structure": "a calculated one from the Alexandria database"}, "values": {"unscreened_plasma_energy_of_free_electrons_eV": null, "polarisation_of_plasmon_and_onset": "none, as they are those of the mean ε", "lowest_plasmon_eV": null, "interband_onset_eV": null, "reflectance_percent": {"450 nm": 21, "550 nm": 16, "633 nm": 13, "650 nm": 13}, "permittivity_at_633_nm": {"ε1": 3.4, "ε2": 1.9}, "dip_in_reflectance": {"wavelength_nm": 620, "reflectance_percent": 12}, "interband_ε2": {"0.5 eV": 31, "0.75 eV": 13, "1 eV": 5.6, "1.25 eV": 8.7, "1.5 eV": 4.8, "2 eV": 1.8, "3 eV": 2.3, "5 eV": 7.9}, "colour_CIELAB": {"L*": 46, "a*": -3, "b*": -11, "C*": 11}, "sunlight_absorbed_by_an_opaque_piece_percent": 74, "daylight_through_a_10_nm_film_percent": 82, "width_of_hyperbolic_range_eV": 0.0, "absorption_of_a_small_sphere_in_water_um2_per_um3": {"400 to 700 nm": 6.6, "700 to 1350 nm": 12}, "mean_interband_ε2_from_800_to_2500_nm": 11}, "ground_state": {"method": "r²SCAN", "program": "dft", "energy_above_hull_meV_per_atom": 34, "magnetic_order": "ferromagnetic"}, "notes_on_the_results": {"notes": ["In this method it is a semimetal, whose few free carriers depend on how the Fermi level is smeared. Their plasma energy comes out about 0.8 eV (0.9 across c and 0.6 along c), which is too rough to count as a value, and the plasmon gets none either.", "Up to 8 eV, the mean ε₂ of the transitions between bands has local peaks of 30 at 0.5 eV and 9.9 at 5.4 eV. It is already over 1 at 0.3 eV, the lowest energy that is looked at, so no onset is given.", "Between 0.5 and 5 eV, a small sphere of it in water absorbs with its most prominent peak at 1.40 eV, where its cross-section for each volume is 16 μm² per μm³ and ε is 0.26 + 4.0i for the polarisation that absorbs most. By 5 eV that cross-section has risen further, to 29. The sphere's plasmon needs ε₁ near −3.5 and a small ε₂.", "From 7.24 eV to 8 eV, the highest that is looked at, ε₁ is negative for one polarisation and positive for another, and that is the widest of several such stretches. But to count as hyperbolic it has to be larger in size than ε₂ in both, and no such range is 0.05 eV wide. Within that stretch it comes nearest at 7.96 eV, where ε is 0.39 + 1.9i across c and −0.56 + 2.8i along c.", "The remaining notes are on the crystal's structure and ground state.", "Spin–orbit coupling takes the ground state's density of states at the Fermi level from 0.14 to 0.20 per eV per atom."]}, "run_times": {"this_property": ["r²SCAN single point with independent-particle optics (12 atoms, 768 k-points, 53 empty bands, spin-polarised): 14 min on 16 vCPUs (AMD EPYC)."]}}